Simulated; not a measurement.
{"formula": "Ti3NbPd12", "space_group": "P4/mmm", "property": "magnetic ground state among collinear orders", "method": {"name": "r²SCAN", "program": "dft", "known_error": "On metals with no moment on V to Ni or in an f shell in our tests, it told rightly whether a magnet has a net moment or is an antiferromagnet in 4 of 7, gave moments to 7 of 18 that have no magnetic order, and made weak magnets' moments several times too large. Its competing phases and elements may have used any of our builds. Put on one zero, their energies agreed within 0.13 meV per atom in nine of ten, but about one magnetic run in fifty ended in another state."}, "notes": ["The moments are spins alone, and a site's is that within a sphere whose radius is about 0.4 of its atom's shortest bond.", "A label such as Ti1 counts that element's sites, in the structure's order."], "caution": "Some of these results are doubtful; see the notes after them.", "structure": {"cell": {"a": 3.909, "c": 15.625}, "sites": [["Ti", "1a", 0, 0, 0], ["Ti", "2g", 0, 0, 0.2461], ["Nb", "1b", 0, 0, 0.5], ["Pd", "1c", 0.5, 0.5, 0], ["Pd", "1d", 0.5, 0.5, 0.5], ["Pd", "2h", 0.5, 0.5, 0.2493], ["Pd", "4i", 0, 0.5, 0.1244], ["Pd", "4i", 0, 0.5, 0.3736]], "relaxed_in": "r²SCAN", "starting_structure": "a calculated one from the Alexandria database"}, "values": {"magnetic_order": "antiferromagnetic", "kind_of_order_is_decided_in_this_method": true, "net_moment_μB_per_formula_unit": 0.0, "site_moments_μB": {"Ti1": [0.21, -0.21], "Ti2": [0.34, -0.34], "Nb": [0.38, -0.38]}, "list_of_orders": [{"order": "the ground state's order (spins opposed in all of the Ti1–Ti2 pairs at 3.84 Å and all of the Ti1–Ti1 pairs at 3.91 Å)", "energy_meV_per_magnetic_atom": -4.1}, {"order": "parallel spins", "energy_meV_per_magnetic_atom": 0}, {"order": "spins opposed in none of the Ti1–Ti2 pairs at 3.84 Å and half of the Ti1–Ti1 pairs at 3.91 Å (0.1 μB on Nb)", "energy_meV_per_magnetic_atom": 0.6}]}, "ground_state": {"method": "r²SCAN", "program": "dft", "energy_above_hull_meV_per_atom": 42}, "notes_on_the_results": {"notes": ["By their coarse meshes of k-points, the list's energies can be several meV off.", "Spins are opposed in all of the Ti1–Ti2 pairs at 3.84 Å and in all of the Nb–Nb pairs at 3.91 Å. DFT often gives a metal weak moments that the real one lacks, so this one's may not be real.", "This is the lowest state found from 14 collinear starts. The list's distances and energies, per Ti or Nb atom, are from rougher runs with fewer k-points, on the structure relaxed from parallel spins. With the full k-points, and relaxed only where that promised a gain, this state lies 4.4 meV per Ti or Nb atom below parallel spins. Relaxing this order promised next to no gain, so its structure is the one to which the parallel start relaxed. The list leaves out the state without moments, which lies at +4.7."]}}